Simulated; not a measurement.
{"property": "formation energy and charge levels of a defect in a 2D semiconductor or insulator", "host": "monolayer SnO (litharge type)", "formula": "SnO", "defect": "an adatom of Hf", "symbol": "Hf_ad", "series": ["Adatoms on monolayer SnO, with what is put in changing", "Monolayers with Hf as an adatom, with the host changing"], "method": "Plane-wave PAW DFT in our DFT code, on a free-standing monolayer that repeats only in its plane, with no symmetry and no vibrations. r²SCAN+rVV10 made 104 rough relaxations in a cell of 64 sites at one k-point, from different sites, remade bonds, random moves and net spins, and from the lowest neutral shapes among 120 relaxations in a learned potential. The search had no starts from the learned potential PET-MAD. In 3,051 other cases its starts gave a neutral form over 0.1 eV (4% of a typical gap) below the other first starts' in 1.0%, and such a form of another defect in 2.4%. That test covered only neutral states. r²SCAN+rVV10 relaxed the lowest few at each charge in the main cell of 100 sites at Γ, and HSE06, which has no dispersion here, relaxed the lowest few of those, and each charge's shape at the next. r²SCAN+rVV10 also tried HSE06's lowest. rev-vdW-DF2 relaxed only r²SCAN+rVV10's lowest, or failing that HSE06's. Each of these three functionals has its own lattice, which is held. Forces were brought under 0.025 eV/Å. The charges from −2 to +2 were tried. The screened hybrid is a single point on HSE06's structure. It is r²SCAN with a share of exact exchange that follows the sheet's calculated screening, from 21% at short range to 100% at long range. Spin–orbit coupling is only in the values that name it, which are single points with any moment along the normal. Each listed charge's lowest state in the main cell was tested by our DFT code's search for lower electronic states. A charged cell is corrected to a lone defect by our own form of the dielectric-slab correction (after Komsa and others, Phys. Rev. X 4, 031044), with r²SCAN+rVV10's static polarisabilities and the far atoms' potentials.", "lab_check_and_known_error": "This kind missed its lab check for levels, sites and ionisation energies, and passed it for the type of doping. The levels were measured by tunnelling in Mo and W dichalcogenides on substrates, while these sheets are free, and are themselves uncertain by 0.1 to 0.35 eV. With spin–orbit shifts added, HSE06's one-electron levels missed 21 measured depths by 0.30 eV on average (14% of the gap, against a mark of 10%), mostly by being shallower, and ordered 87% of clearly different pairs rightly. Its charge transition levels missed 12 by 0.29 eV (15%), the screened hybrid's by 0.27 (14%), and both ordered only 55% rightly. HSE06 had the measured type of doping in 24 of 26 cases, and the site, shape or spin in 10 of 14, some of them measured on thicker crystals, and two hosts' ionisation energies missed by 3% on average. Before doubtful measurements were set aside those were 25 of 29, 10 of 15 and, for three hosts, 6%. No formation energy was checked against a measurement. In r²SCAN+rVV10, and mostly in Mo and W dichalcogenides, a cell about twice as large moved formation energies and levels by 0.02 eV on average (under 1% of the mean energy or gap), though a shallow carrier's can move by 0.2. In that functional VASP repeated 49 formation energies to 0.02 eV on average (0.7% of their mean size), and 99 levels to under 0.01 eV (0.3% of the gap). In 59 cases from across this kind, a search with three times the starts found an HSE06 state that was over 0.1 eV lower (4% of a typical gap) at 10 of 195 charges, by up to 0.85 eV, though at none in a Mo or W dichalcogenide.", "definitions": "A defect counts as named while its guests stay near their sites and no other atom leaves its own by most of a bond. Other defects of the same atoms, such as swaps, weren't searched in full. Charge transition levels are thermodynamic, between the lowest shapes and spins found at each charge, and include the weakly screened energy of charging a sheet in vacuum. Of the band gaps, only the screened hybrid's and G₀W₀'s have that energy too, so a level just beyond another method's edge (a negative depth) can be inside a free sheet's gap. The screened hybrid's depths can be a few tenths of an eV too large, as its gap is mostly wider than G₀W₀'s and lacks spin–orbit coupling. A substrate or a dielectric would narrow the gap, and make donors and acceptors shallower. A carrier spreads over the cell if its mean weight on the outer half of the atoms is over 60% of that on all. A charge that is only such a carrier isn't counted, and a method that doesn't hold a charge has no value for its levels. A defect that is positive at mid-gap acts as a donor, and one that is negative as an acceptor, while a neutral one may still be a deep trap. There two charges are given where a level lies within 0.1 eV, and a neutral defect's spread carrier counts as given up. The screening length is 2π times the in-plane polarisability. One-electron levels are Kohn–Sham eigenvalues above that method's valence band, aligned by the far atoms with no charge correction. They're among the ten bands on either side of the last filled one, less those that spread over the cell. Without spin or spin–orbit coupling each holds two electrons. HSE06's solid reservoirs have r²SCAN+rVV10's cells, which are scaled to its own minimum unless they hold layers, chains or molecules. In a limit that is rich in one of the host's elements, the monolayer sets the other's, and no further compound is considered. A method in which the monolayer is unstable against its elements has no such limits. Heights count from the bent sheet, and nearest atoms are in Å from the defect's middle, with z along the normal. Moments are Hirshfeld's. A small v is a vacancy.", "notes": ["The defects' structures include a slight distortion of the whole sheet.", "In HSE06 and r²SCAN+rVV10 neutral Hf_ad is metastable, since the same atoms are lower as another defect, which is described at the end. No barrier between them was calculated, and no other neutral value is of that form.", "Hf_ad(+2) bends or strains the whole cell, so its energy depends on the cell's size.", "Hf_ad(+2) fits the model of its charge poorly, so its correction is less sure.", "Hf_ad(+1) bends or strains the whole cell, so its energy depends on the cell's size.", "Hf_ad(-2) was 1.40 eV lower, in r²SCAN+rVV10's search, in a cell that had distorted as a whole, which isn't counted.", "Hf_ad(-2) bends or strains the whole cell, so its energy depends on the cell's size.", "Hf_ad(-2) fits the model of its charge poorly, so its correction is less sure.", "At the charge -1 the atoms ended as another defect than HSE06's, or didn't settle, in rev-vdW-DF2, so those values are left out.", "The charge +3 wasn't tried, and may be stable too."], "host_values": {"lattice_constants_Å": {"HSE06": [3.778], "r²SCAN+rVV10": [3.755], "rev-vdW-DF2": [3.815]}, "bonds_in_HSE06_Å": {"Sn–O": [2.22]}, "band_gap_eV": {"HSE06": 3.99, "screened hybrid": 5.62, "r²SCAN+rVV10": 3.42, "rev-vdW-DF2": 3.05, "r²SCAN+rVV10 with spin–orbit coupling": 3.41, "G₀W₀ from r²SCAN, on HSE06's structure": 5.5}, "valence_band_from_the_vacuum_eV": {"HSE06": -6.1, "screened hybrid": -7.05, "r²SCAN+rVV10": -5.85, "rev-vdW-DF2": -5.58, "r²SCAN+rVV10 with spin–orbit coupling": -5.86}, "static_screening_length_in_r²SCAN+rVV10_Å": 35.6, "carriers_trapped_by_the_perfect_sheet": {"about": "In the same cells and methods, the sheet with no defect was searched for a pair of holes or of electrons that traps itself, from joined atoms and broken bonds, and in HSE06 for a single carrier, from a few distortions. A positive depth means that they are lower trapped than in the band, and a negative one that the state is metastable. No barrier to trapping was calculated, and none of this was checked against a measurement.", "states": [{"carriers": "an electron", "structure_in_HSE06": "Of the host's atoms, these have drawn apart: O–Sn from 2.22 to 3.40 Å (×2). The sheet bends by 0.2 Å across the cell. The largest moment is 0.62 μB, on Sn.", "transition": "(0/-1)", "below_the_conduction_band_eV": {"HSE06": 0.28, "screened hybrid": 0.99}}, {"carriers": "two electrons", "structure_in_HSE06": "Of the host's atoms, these have drawn together: Sn–Sn from 3.78 to 2.96 Å. Of the host's atoms, these have drawn apart: O–Sn from 2.22 to 3.37 Å (×2) and O–Sn from 2.22 to 3.41 Å (×2). The sheet bends by 0.2 Å across the cell.", "transition": "(0/-2)", "below_the_conduction_band_eV": {"HSE06": 0.14, "screened hybrid": 0.84, "r²SCAN+rVV10": -0.21}}, {"carriers": "a hole", "structure_in_HSE06": "No bond is made or broken. The largest moment is 0.52 μB, on Sn.", "transition": "(+1/0)", "above_the_valence_band_eV": {"HSE06": 0.01, "screened hybrid": 0.78}}, {"carriers": "two holes", "structure_in_HSE06": "One O lies 0.25 Å from the sheet's middle plane, with 1 O at 1.45 Å and 2 Sn at 2.18 and 2.20 Å. A site of O is empty, and around it Sn–Sn is 3.74, 3.85, 3.89, 4.02, 4.16 and 4.33 Å, against 3.54 and 3.78 Å in the perfect sheet. Of the host's atoms, these have drawn apart: O–Sn from 2.22 to 2.68 Å and O–Sn from 2.22 to 2.90 Å. The sheet bends by 0.3 Å across the cell.", "transition": "(+2/0)", "above_the_valence_band_eV": {"HSE06": -1.02, "screened hybrid": -0.39, "r²SCAN+rVV10": -1.55}}]}, "formation_energy_eV_per_formula_unit": {"HSE06": -2.35, "r²SCAN+rVV10": -2.63, "rev-vdW-DF2": -2.62}}, "formation_energy_when_neutral_eV": {"caution": "Some of these results are doubtful; see the notes after them.", "from hcp Hf": {"HSE06": 2.95, "r²SCAN+rVV10": 3.29, "rev-vdW-DF2": 3.19}, "notes_on_the_results": {"caution": ["In HSE06 the neutral adatom has moved one of the sheet's atoms 1.4 Å off its site, so this isn't a plain adatom's value. At the charge 0 the same atoms were 4.7 eV lower as another defect, in HSE06, which isn't counted."]}}, "energy_released_as_the_free_neutral_atom_joins_the_sheet_eV": {"HSE06": 3.16, "r²SCAN+rVV10": 3.39, "rev-vdW-DF2": 3.29}, "charge_with_the_Fermi_level_at_mid_gap": {"HSE06": "0", "screened hybrid": "0", "r²SCAN+rVV10": "0"}, "charges_stable_within_the_gap": {"HSE06": [2, 1, 0, -1], "screened hybrid": [2, 1, 0, -1]}, "charge_transition_levels": [{"transition": "(+2/+1)", "from_the_vacuum_eV": {"HSE06": -5.47, "screened hybrid": -5.54, "r²SCAN+rVV10": -5.6, "rev-vdW-DF2": -5.58, "r²SCAN+rVV10 with spin–orbit coupling": -5.62}, "above_the_valence_band_eV": {"HSE06": 0.63, "screened hybrid": 1.51, "r²SCAN+rVV10": 0.25, "rev-vdW-DF2": 0.0, "r²SCAN+rVV10 with spin–orbit coupling": 0.25}, "below_the_conduction_band_eV": {"HSE06": 3.36, "screened hybrid": 4.11, "r²SCAN+rVV10": 3.16, "rev-vdW-DF2": 3.05, "r²SCAN+rVV10 with spin–orbit coupling": 3.16}}, {"transition": "(+1/0)", "caution": "Some of these results are doubtful; see the notes after them.", "from_the_vacuum_eV": {"HSE06": -4.41, "screened hybrid": -4.43, "r²SCAN+rVV10": -4.54, "rev-vdW-DF2": -4.49, "r²SCAN+rVV10 with spin–orbit coupling": -4.56}, "above_the_valence_band_eV": {"HSE06": 1.69, "screened hybrid": 2.62, "r²SCAN+rVV10": 1.31, "rev-vdW-DF2": 1.09, "r²SCAN+rVV10 with spin–orbit coupling": 1.3}, "below_the_conduction_band_eV": {"HSE06": 2.3, "screened hybrid": 3.0, "r²SCAN+rVV10": 2.1, "rev-vdW-DF2": 1.96, "r²SCAN+rVV10 with spin–orbit coupling": 2.11}, "notes_on_the_results": {"caution": ["In HSE06 the neutral adatom has moved one of the sheet's atoms 1.4 Å off its site, so this isn't a plain adatom's value. At the charge 0 the same atoms were 4.7 eV lower as another defect, in HSE06, which isn't counted."]}}, {"transition": "(0/-1)", "caution": "Some of these results are doubtful; see the notes after them.", "from_the_vacuum_eV": {"HSE06": -3.15, "screened hybrid": -3.32, "r²SCAN+rVV10": -3.14, "r²SCAN+rVV10 with spin–orbit coupling": -3.19}, "above_the_valence_band_eV": {"HSE06": 2.95, "screened hybrid": 3.74, "r²SCAN+rVV10": 2.71, "r²SCAN+rVV10 with spin–orbit coupling": 2.67}, "below_the_conduction_band_eV": {"HSE06": 1.04, "screened hybrid": 1.88, "r²SCAN+rVV10": 0.7, "r²SCAN+rVV10 with spin–orbit coupling": 0.73}, "notes_on_the_results": {"caution": ["In HSE06 the neutral adatom has moved one of the sheet's atoms 1.4 Å off its site, so this isn't a plain adatom's value. At the charge 0 the same atoms were 4.7 eV lower as another defect, in HSE06, which isn't counted. At the charge -1 the same atoms were 2.5 eV lower as another defect, in r²SCAN+rVV10's rough search, which isn't counted."]}}, {"transition": "(-1/-2)", "caution": "Some of these results are doubtful; see the notes after them.", "from_the_vacuum_eV": {"HSE06": -1.32, "screened hybrid": -1.26, "r²SCAN+rVV10": -1.3, "r²SCAN+rVV10 with spin–orbit coupling": -1.27}, "above_the_valence_band_eV": {"HSE06": 4.78, "screened hybrid": 5.79, "r²SCAN+rVV10": 4.55, "r²SCAN+rVV10 with spin–orbit coupling": 4.59}, "below_the_conduction_band_eV": {"HSE06": -0.78, "screened hybrid": -0.18, "r²SCAN+rVV10": -1.14, "r²SCAN+rVV10 with spin–orbit coupling": -1.19}, "notes_on_the_results": {"caution": ["In HSE06 and the screened hybrid the perfect sheet's own level for trapped electrons is deeper than this one or within 0.2 eV of it, so in this step the defect holds them little better, if at all. At the charge -1 the same atoms were 2.5 eV lower as another defect, in r²SCAN+rVV10's rough search, which isn't counted. At the charge -2 the same atoms were 2.2 eV lower as another defect, in HSE06, which isn't counted."]}}], "agreement_of_the_methods": "HSE06, r²SCAN+rVV10 and rev-vdW-DF2 agree on the sign of the formation energy from the elements, and span 0.34 eV, or 10% of the largest. HSE06, screened hybrid and r²SCAN+rVV10 agree on its charge at mid-gap. From the vacuum, the 4 functionals' (+2/+1) levels span 0.13 eV, or 3% of HSE06's gap. From the vacuum, the 4 functionals' (+1/0) levels span 0.13 eV, or 3% of HSE06's gap. From the vacuum, the 3 functionals' (0/-1) levels span 0.18 eV, or 5% of HSE06's gap. From the vacuum, the 3 functionals' (-1/-2) levels span 0.06 eV, or 2% of HSE06's gap.", "states": [{"charge": 2, "method": "HSE06", "net_spin_μB": 2, "structure": "One O lies 0.93 Å along the normal and 0.75 Å sideways from a site of O, with 3 Sn at 1.98, 2.11 and 2.18 Å. From it, that site's other neighbours are 1 Sn at 3.54 Å. One O lies 0.70 Å along the normal and 0.73 Å sideways from a site of O, with 3 Sn at 1.99, 2.12 and 2.18 Å. From it, that site's other neighbours are 1 Sn at 3.53 Å. One Sn lies 0.64 Å outwards and 0.63 Å sideways from a site of Sn, with 2 O at 2.10 and 2.17 Å, 1 Hf at 2.99 Å and 1 Sn at 3.32 Å. One O lies 0.29 Å along the normal and 1.16 Å sideways from a site of O, with 1 Hf at 1.82 Å and 1 Sn at 2.22 Å. From it, that site's other neighbours are 2 Sn at 2.84 and 3.16 Å. One O lies 0.89 Å along the normal and 0.94 Å sideways from a site of O, with 3 Sn at 2.07, 2.11 and 2.14 Å. One O lies 0.87 Å along the normal and 0.57 Å sideways from a site of O, with 3 Sn at 2.06 (×2) and 2.26 Å. From it, that site's other neighbours are 1 Sn at 3.09 Å. One Hf lies 0.90 Å beyond the sheet's outer plane of atoms, in line with a site of Sn on the sheet's far side along the normal, with 1 O at 1.82 Å and 5 Sn at 2.89, 2.91, 2.99, 3.05 and 3.74 Å. Of the host's atoms, these have drawn apart: O–Sn from 2.22 to 2.74 Å (×2) and O–Sn from 2.22 to 3.29 Å. The sheet bends by 0.6 Å across the cell.", "largest_moments_μB": ["Hf 0.89", "Sn 0.62", "Sn 0.08", "Sn 0.06", "Sn 0.06", "Sn 0.05"], "Bader_charges_e": ["O -1.33", "O -1.33", "Sn +0.83", "O -1.22", "O -1.34", "O -1.35", "Hf +1.54"], "one_electron_levels_in_the_gap_eV": {"HSE06": ["0.58: up, filled, 43% on Sn, 41% on Hf, 16% on O", "0.70: up, filled, 49% on Sn, 34% on Hf, 17% on O", "3.22: up, empty, 47% on Hf, 37% on Sn, 15% on O", "3.31: up, empty, 45% on Sn, 30% on Hf, 24% on O", "3.36: up, empty, 67% on Sn, 24% on O, 9% on Hf", "3.44: up, empty, 52% on Sn, 24% on Hf, 24% on O", "3.58: up, empty, 44% on Hf, 34% on Sn, 22% on O", "3.66: up, empty, 55% on Sn, 26% on O, 19% on Hf", "3.71: up, empty, 62% on Sn, 28% on O, 10% on Hf", "3.79: up, empty, 61% on Sn, 29% on O, 10% on Hf", "3.84: up, empty, 64% on Sn, 29% on O, 7% on Hf", "2.27: down, empty, 63% on Sn, 20% on Hf, 17% on O", "2.51: down, empty, 43% on Sn, 39% on Hf, 18% on O", "3.32: down, empty, 44% on Hf, 40% on Sn, 16% on O", "3.47: down, empty, 65% on Sn, 29% on O, 6% on Hf", "3.54: down, empty, 66% on Sn, 26% on O, 8% on Hf", "3.60: down, empty, 56% on Sn, 25% on O, 18% on Hf", "3.73: down, empty, 62% on Sn, 28% on O, 10% on Hf", "3.81: down, empty, 62% on Sn, 27% on O, 11% on Hf", "3.88 (×2): down, empty, 55% on Sn, 26% on O, 18% on Hf"], "r²SCAN+rVV10 with spin–orbit coupling": ["0.41: filled", "0.53: filled", "1.72: empty", "1.88: empty", "2.55: empty", "2.67: empty", "2.70: empty", "2.75: empty", "2.80: empty", "2.83: empty", "2.87: empty", "2.91: empty", "2.96: empty", "3.03: empty", "3.10 (×2): empty", "3.18 (×2): empty", "3.24 (×2): empty", "3.29 (×2): empty"]}, "charge_correction_eV": 3.2, "nearest_atoms": ["O 4.45 2.42 0.89", "O -3.17 -2.83 0.50", "Sn -1.88 1.87 1.81", "O 0.22 0.58 0.06", "O -1.68 -1.07 -1.17", "O 1.14 -1.91 -1.28", "Hf 0.39 -0.08 1.75", "O -1.36 3.40 0.47", "Sn 2.47 -1.76 0.28", "Sn -1.31 -2.13 0.58", "Sn 2.64 1.62 1.11", "O 2.99 0.33 -0.47", "Sn 0.13 -0.26 -1.98", "Sn 4.49 3.52 -0.92", "Sn -3.44 0.03 -1.54", "Sn -3.35 -4.03 -1.24", "O -3.15 1.39 0.12", "Sn 0.28 3.57 -0.97", "Sn -5.18 -2.30 1.14", "O 1.99 3.35 0.18", "Sn 6.51 1.81 1.25", "Sn 0.88 -4.12 -1.61", "O -0.79 -3.90 -0.29", "O 6.16 0.23 -0.17", "O -4.95 -0.65 -0.22", "Sn 4.64 -0.04 -1.65", "O -5.28 -4.11 -0.23", "O 6.48 3.65 -0.10", "O 2.61 -3.87 -0.23", "O 4.18 5.29 0.14"], "next_states_found": [{"higher_by_eV": {"HSE06": 0.14}, "net_spin_μB": 0, "structure": "One O lies 0.93 Å along the normal and 0.76 Å sideways from a site of O, with 3 Sn at 1.98, 2.12 and 2.18 Å. From it, that site's other neighbours are 1 Sn at 3.55 Å. One O lies 0.70 Å along the normal and 0.72 Å sideways from a site of O, with 3 Sn at 1.99, 2.12 and 2.18 Å. From it, that site's other neighbours are 1 Sn at 3.52 Å. One Sn lies 0.62 Å outwards and 0.63 Å sideways from a site of Sn, with 2 O at 2.10 and 2.15 Å, 1 Hf at 2.98 Å and 1 Sn at 3.30 Å. One O lies 0.28 Å along the normal and 1.14 Å sideways from a site of O, with 1 Hf at 1.82 Å and 1 Sn at 2.22 Å. From it, that site's other neighbours are 2 Sn at 2.82 and 3.16 Å. One O lies 0.88 Å along the normal and 0.93 Å sideways from a site of O, with 3 Sn at 2.07, 2.11 and 2.14 Å. One O lies 0.89 Å along the normal and 0.58 Å sideways from a site of O, with 3 Sn at 2.06 (×2) and 2.26 Å. From it, that site's other neighbours are 1 Sn at 3.11 Å. One Hf lies 0.90 Å beyond the sheet's outer plane of atoms, in line with a site of Sn on the sheet's far side along the normal, with 1 O at 1.82 Å and 5 Sn at 2.89, 2.91, 2.98, 3.04 and 3.75 Å. Of the host's atoms, these have drawn apart: O–Sn from 2.22 to 2.73 Å, O–Sn from 2.22 to 2.74 Å and O–Sn from 2.22 to 3.31 Å. The sheet bends by 0.6 Å across the cell. Its moments are opposed (a broken-symmetry state), so this isn't a true gap between multiplets."}]}, {"charge": 1, "method": "HSE06", "net_spin_μB": 1, "structure": "One O lies 0.93 Å along the normal and 0.77 Å sideways from a site of O, with 3 Sn at 1.99, 2.11 and 2.18 Å. From it, that site's other neighbours are 1 Sn at 3.53 Å. One O lies 0.74 Å along the normal and 0.76 Å sideways from a site of O, with 3 Sn at 1.99, 2.11 and 2.17 Å. From it, that site's other neighbours are 1 Sn at 3.64 Å. One Sn lies 0.80 Å outwards and 0.81 Å sideways from a site of Sn, with 2 O at 2.22 and 2.38 Å, 1 Hf at 2.96 Å and 1 Sn at 3.17 Å. One O lies 0.13 Å along the normal and 1.02 Å sideways from a site of O, with 1 Hf at 1.82 Å and 1 Sn at 2.18 Å. From it, that site's other neighbours are 2 Sn at 2.86 and 2.96 Å. One O lies 0.89 Å along the normal and 0.94 Å sideways from a site of O, with 3 Sn at 2.07 and 2.13 (×2) Å. One O lies 0.83 Å along the normal and 0.58 Å sideways from a site of O, with 3 Sn at 2.07 (×2) and 2.24 Å. From it, that site's other neighbours are 1 Sn at 3.07 Å. One Hf lies 0.78 Å beyond the sheet's outer plane of atoms, with 1 O at 1.82 Å and 5 Sn at 2.90, 2.92, 2.96, 3.17 and 3.68 Å. Of the host's atoms, these have drawn apart: O–Sn from 2.22 to 2.67 Å, O–Sn from 2.22 to 2.73 Å, O–Sn from 2.22 to 3.00 Å and O–Sn from 2.22 to 3.39 Å. The sheet bends by 0.5 Å across the cell.", "largest_moments_μB": ["Hf 0.63", "Sn 0.14", "Sn 0.08", "Sn 0.05"], "Bader_charges_e": ["O -1.33", "O -1.33", "Sn +0.39", "O -1.23", "O -1.34", "O -1.35", "Hf +1.48"], "one_electron_levels_in_the_gap_eV": {"HSE06": ["1.11: up, filled, 51% on Hf, 35% on Sn, 14% on O", "1.18: up, filled, 61% on Sn, 23% on Hf, 16% on O", "3.30: up, empty, 56% on Sn, 22% on Hf, 22% on O", "3.35: up, empty, 46% on Sn, 35% on Hf, 19% on O", "3.48: up, empty, 66% on Sn, 22% on O, 12% on Hf", "3.56: up, empty, 50% on Sn, 28% on Hf, 22% on O", "3.67: up, empty, 66% on Sn, 27% on O, 8% on Hf", "3.72: up, empty, 56% on Sn, 26% on O, 18% on Hf", "3.82: up, empty, 64% on Sn, 27% on O, 9% on Hf", "3.92 (×2): up, empty, 54% on Sn, 26% on O, 20% on Hf", "1.30: down, filled, 65% on Sn, 19% on Hf, 16% on O", "2.67: down, empty, 48% on Sn, 33% on Hf, 18% on O", "3.41 (×2): down, empty, 53% on Sn, 26% on Hf, 22% on O", "3.60: down, empty, 66% on Sn, 25% on O, 8% on Hf", "3.67: down, empty, 58% on Sn, 26% on O, 16% on Hf", "3.78 (×2): down, empty, 62% on Sn, 26% on O, 12% on Hf", "3.88: down, empty, 66% on Sn, 28% on O, 6% on Hf", "3.94: down, empty, 68% on Sn, 28% on O"], "r²SCAN+rVV10 with spin–orbit coupling": ["0.90: filled", "1.03: filled", "1.14: filled", "2.06: empty", "2.62: empty", "2.68: empty", "2.76: empty", "2.83: empty", "2.92: empty", "2.97: empty", "3.02: empty", "3.09 (×2): empty", "3.12: empty", "3.15: empty", "3.19: empty", "3.26 (×2): empty", "3.32 (×2): empty"]}, "charge_correction_eV": 0.85, "nearest_atoms": ["O 4.60 2.25 0.90", "O -3.03 -3.05 0.54", "Sn -1.89 1.84 2.01", "O 0.36 0.54 -0.06", "O -1.57 -1.24 -1.16", "O 1.27 -2.07 -1.21", "Hf 0.37 -0.05 1.66", "O -1.26 3.26 0.43", "Sn 2.59 -1.92 0.38", "Sn -1.21 -2.26 0.60", "O 3.16 0.13 -0.39", "Sn 2.78 1.47 1.13", "Sn 4.62 3.33 -0.91", "Sn 0.24 -0.46 -2.00", "Sn -3.20 -4.20 -1.22", "Sn -3.32 -0.10 -1.58", "Sn 0.40 3.35 -0.98", "Sn -5.05 -2.44 1.06", "Sn 6.66 1.64 1.28", "O 2.17 3.18 0.13", "O -4.82 -1.02 -0.48", "Sn 1.00 -4.26 -1.56", "O -0.65 -4.05 -0.23", "O -3.17 1.24 0.09", "O 6.33 0.02 -0.12", "Sn 4.78 -0.25 -1.58", "O 6.62 3.47 -0.09", "O -5.15 -4.29 -0.24", "O 2.73 -4.06 -0.19", "O -2.90 -5.94 -0.06"], "next_states_found": [{"higher_by_eV": {"HSE06": 0.04}, "net_spin_μB": 1, "structure": "One O lies 0.99 Å along the normal and 0.75 Å sideways from a site of O, with 3 Sn at 1.99, 2.11 and 2.20 Å. From it, that site's other neighbours are 1 Sn at 3.53 Å. One O lies 0.75 Å along the normal and 0.75 Å sideways from a site of O, with 3 Sn at 1.99, 2.10 and 2.15 Å. From it, that site's other neighbours are 1 Sn at 3.59 Å. One Sn lies 1.25 Å outwards and 0.93 Å sideways from a site of Sn, with 1 O at 2.22 Å and 1 Hf at 2.97 Å. From it, that site's other neighbours are 1 O at 3.66 Å. One O lies 0.33 Å along the normal and 1.06 Å sideways from a site of O, with 1 Hf at 1.81 Å and 1 Sn at 2.18 Å. From it, that site's other neighbours are 2 Sn at 2.88 and 2.97 Å. One O lies 0.81 Å along the normal and 0.96 Å sideways from a site of O, with 3 Sn at 2.07, 2.12 and 2.15 Å. One Hf lies 0.98 Å beyond the sheet's outer plane of atoms, with 1 O at 1.81 Å and 5 Sn at 2.91, 2.96 (×2), 3.27 and 3.72 Å. Of the host's atoms, these have drawn apart: O–Sn from 2.22 to 2.77 Å, O–Sn from 2.22 to 2.92 Å and O–Sn from 2.22 to 3.31 Å. The sheet bends by 0.6 Å across the cell."}]}, {"charge": 0, "method": "HSE06", "net_spin_μB": 0, "structure": "One O lies 0.97 Å along the normal and 0.76 Å sideways from a site of O, with 3 Sn at 2.00, 2.11 and 2.18 Å. From it, that site's other neighbours are 1 Sn at 3.54 Å. One O lies 0.77 Å along the normal and 0.72 Å sideways from a site of O, with 3 Sn at 2.00, 2.10 and 2.15 Å. From it, that site's other neighbours are 1 Sn at 3.64 Å. One Sn lies 1.15 Å outwards and 0.72 Å sideways from a site of Sn, with 1 O at 2.30 Å and 1 Hf at 2.83 Å. From it, that site's other neighbours are 1 O at 3.41 Å. One O lies 0.19 Å along the normal and 0.96 Å sideways from a site of O, with 1 Hf at 1.84 Å and 1 Sn at 2.16 Å. From it, that site's other neighbours are 2 Sn at 2.85 and 2.87 Å. One O lies 0.84 Å along the normal and 0.93 Å sideways from a site of O, with 3 Sn at 2.07, 2.12 and 2.15 Å. One O lies 0.83 Å along the normal and 0.61 Å sideways from a site of O, with 3 Sn at 2.08 (×2) and 2.22 Å. From it, that site's other neighbours are 1 Sn at 3.12 Å. One Hf lies 0.84 Å beyond the sheet's outer plane of atoms, with 1 O at 1.84 Å and 5 Sn at 2.83, 2.88, 2.91, 3.20 and 3.68 Å. Of the host's atoms, these have drawn apart: O–Sn from 2.22 to 2.70 Å, O–Sn from 2.22 to 2.82 Å and O–Sn from 2.22 to 3.40 Å. The sheet bends by 0.5 Å across the cell.", "Bader_charges_e": ["O -1.33", "O -1.33", "Sn -0.06", "O -1.25", "O -1.35", "O -1.35", "Hf +1.39"], "one_electron_levels_in_the_gap_eV": {"HSE06": ["1.47: filled, 65% on Sn, 21% on Hf, 14% on O", "1.65: filled, 52% on Sn, 35% on Hf, 13% on O", "3.25: empty, 57% on Sn, 24% on Hf, 19% on O", "3.41: empty, 55% on Sn, 23% on O, 22% on Hf", "3.51: empty, 61% on Sn, 21% on O, 18% on Hf", "3.72 (×2): empty, 60% on Sn, 24% on O, 16% on Hf", "3.84: empty, 60% on Sn, 26% on O, 13% on Hf", "3.94: empty, 66% on Sn, 27% on O, 7% on Hf"], "r²SCAN+rVV10 with spin–orbit coupling": ["1.30 (×2): filled", "1.44 (×2): filled", "2.67 (×2): empty", "2.84 (×2): empty", "2.95 (×2): empty", "3.11 (×2): empty", "3.15 (×2): empty", "3.26 (×2): empty", "3.36 (×2): empty", "3.40 (×2): empty"]}, "nearest_atoms": ["O 4.58 2.53 0.96", "O -3.08 -2.73 0.52", "Sn -1.67 2.28 2.19", "O 0.35 0.88 -0.07", "O -1.59 -0.95 -1.22", "O 1.27 -1.75 -1.19", "Hf 0.30 0.32 1.68", "Sn -1.28 -1.87 0.60", "Sn 2.55 -1.60 0.43", "O 3.15 0.42 -0.33", "O -1.34 3.52 0.28", "Sn 2.74 1.77 1.19", "Sn 4.57 3.58 -0.87", "Sn 0.22 -0.13 -1.97", "Sn -3.18 -3.92 -1.21", "Sn 0.39 3.58 -1.03", "Sn -3.41 -0.05 -1.93", "Sn -5.09 -2.13 0.99", "Sn 6.64 1.93 1.30", "Sn 0.95 -3.92 -1.53", "O -0.69 -3.72 -0.18", "O 2.20 3.46 0.09", "O -4.88 -0.77 -0.59", "O 6.31 0.31 -0.10", "Sn 4.75 0.03 -1.55", "O 6.60 3.74 -0.05", "O -5.17 -4.03 -0.27", "O 2.70 -3.78 -0.19", "O -3.42 1.57 -0.65", "O -2.90 -5.65 -0.05"]}, {"charge": -1, "method": "HSE06", "net_spin_μB": 1, "structure": "One O lies 0.96 Å along the normal and 0.74 Å sideways from a site of O, with 3 Sn at 2.02, 2.10 and 2.18 Å. From it, that site's other neighbours are 1 Sn at 3.51 Å. One O lies 0.80 Å along the normal and 0.73 Å sideways from a site of O, with 3 Sn at 1.99, 2.09 and 2.16 Å. From it, that site's other neighbours are 1 Sn at 3.71 Å. One Sn lies 1.91 Å outwards and 0.59 Å sideways from a site of Sn, with 1 Hf at 2.75 Å and 1 Sn at 3.01 Å. From it, that site's other neighbours are 2 O at 3.69 and 3.74 Å. One O lies 0.40 Å along the normal and 1.07 Å sideways from a site of O, with 1 Hf at 1.84 Å and 1 Sn at 2.12 Å. From it, that site's other neighbours are 2 Sn at 2.80 and 3.27 Å. One O lies 0.78 Å along the normal and 0.95 Å sideways from a site of O, with 3 Sn at 2.07, 2.12 and 2.15 Å. One O lies 0.84 Å along the normal and 0.61 Å sideways from a site of O, with 3 Sn at 2.06, 2.08 and 2.21 Å. From it, that site's other neighbours are 1 Sn at 3.14 Å. One Hf lies 1.04 Å beyond the sheet's outer plane of atoms, with 1 O at 1.84 Å and 5 Sn at 2.75, 2.89, 2.92, 3.18 and 3.71 Å. One O lies 0.47 Å along the normal and 0.73 Å sideways from a site of O, with 3 Sn at 2.08, 2.10 and 2.23 Å. From it, that site's other neighbours are 1 Sn at 3.20 Å. Of the host's atoms, these have drawn apart: O–Sn from 2.22 to 2.68 Å, O–Sn from 2.22 to 3.04 Å and O–Sn from 2.22 to 3.30 Å. The sheet bends by 0.4 Å across the cell.", "largest_moments_μB": ["Sn 0.71", "Hf 0.14", "Sn 0.05"], "Bader_charges_e": ["O -1.33", "O -1.33", "Sn -0.61", "O -1.25", "O -1.34", "O -1.35", "Hf +1.46", "O -1.36"], "one_electron_levels_in_the_gap_eV": {"HSE06": ["1.22: up, filled, 70% on Sn, 19% on Hf, 11% on O", "1.49: up, filled, 61% on Sn, 28% on Hf, 11% on O", "1.68: up, filled, 73% on Sn, 14% on Hf, 12% on O", "3.39: up, empty, 60% on Sn, 24% on O, 16% on Hf", "3.50: up, empty, 50% on Sn, 32% on Hf, 18% on O", "3.57: up, empty, 63% on Sn, 19% on Hf, 18% on O", "3.69: up, empty, 68% on Sn, 28% on O", "3.78: up, empty, 67% on Sn, 25% on O, 8% on Hf", "3.83: up, empty, 62% on Sn, 25% on O, 12% on Hf", "1.44: down, filled, 71% on Sn, 18% on Hf, 11% on O", "1.61: down, filled, 55% on Sn, 34% on Hf, 11% on O", "3.04: down, empty, 66% on Sn, 19% on Hf, 15% on O", "3.44: down, empty, 57% on Sn, 23% on O, 20% on Hf", "3.59: down, empty, 57% on Sn, 24% on Hf, 19% on O", "3.64: down, empty, 65% on Sn, 21% on O, 14% on Hf", "3.73: down, empty, 70% on Sn, 27% on O", "3.81: down, empty, 65% on Sn, 24% on O, 11% on Hf", "3.84: down, empty, 65% on Sn, 26% on O, 9% on Hf"], "r²SCAN+rVV10 with spin–orbit coupling": ["1.08: filled", "1.24: filled", "1.31: filled", "1.36: filled", "1.55: filled", "2.48: empty", "2.72: empty", "2.82: empty", "2.94: empty", "3.00: empty", "3.04: empty", "3.09 (×2): empty", "3.18 (×2): empty", "3.21: empty", "3.26 (×2): empty"]}, "charge_correction_eV": 0.68, "nearest_atoms": ["O 4.87 2.50 0.91", "O -2.75 -2.75 0.59", "Sn -1.46 1.71 2.81", "O 0.63 0.77 0.09", "O -1.28 -0.98 -1.14", "O 1.57 -1.77 -1.18", "Hf 0.64 0.22 1.85", "O -4.55 -0.85 -0.71", "Sn -0.95 -1.89 0.69", "Sn 2.83 -1.61 0.45", "O 3.41 0.40 -0.35", "Sn 4.88 3.55 -0.91", "Sn 3.01 1.77 1.16", "Sn -3.05 0.00 -1.88", "Sn 0.51 -0.10 -1.84", "Sn -2.85 -3.90 -1.15", "Sn -4.75 -2.04 1.01", "Sn 6.94 1.90 1.26", "Sn 1.22 -3.93 -1.49", "O -0.38 -3.75 -0.12", "Sn -6.60 -0.37 -1.44", "Sn -4.04 1.61 1.26", "O 2.51 3.44 0.06", "O 6.58 0.27 -0.12", "Sn 0.83 3.74 -1.25", "Sn 5.01 0.02 -1.55", "O -2.98 1.59 -0.55", "O -0.97 3.84 -0.22", "O -6.59 1.49 -0.39", "O 6.92 3.71 -0.08"], "next_states_found": [{"higher_by_eV": {"HSE06": 1.4}, "net_spin_μB": 1, "structure": "One O lies 0.85 Å along the normal and 0.48 Å sideways from a site of O, with 3 Sn at 2.01 and 2.17 (×2) Å. From it, that site's other neighbours are 1 Sn at 3.49 Å. One O lies 0.86 Å along the normal and 0.69 Å sideways from a site of O, with 3 Sn at 2.09 Å. From it, that site's other neighbours are 1 Sn at 3.36 Å. One O lies 0.88 Å along the normal and 0.38 Å sideways from a site of O, with 3 Sn at 2.08 (×2) and 2.15 Å. From it, that site's other neighbours are 1 Sn at 3.28 Å. One Sn lies 1.40 Å outwards and 0.38 Å sideways from a site of Sn, with 1 O at 2.12 Å and 1 Hf at 2.90 Å. From it, that site's other neighbours are 3 O at 3.66, 3.81 and 4.02 Å. One Hf lies 1.96 Å beyond the sheet's outer plane of atoms, in a hollow, with 4 Sn at 2.77, 2.90, 2.92 and 2.98 Å. Of the host's atoms, these have drawn apart: O–Sn from 2.22 to 2.71 Å, O–Sn from 2.22 to 3.05 Å, O–Sn from 2.22 to 3.28 Å and O–Sn from 2.22 to 3.75 Å. The sheet bends by 0.7 Å across the cell."}]}, {"charge": -2, "method": "HSE06", "net_spin_μB": 0, "structure": "One O lies 0.86 Å along the normal and 0.50 Å sideways from a site of O, with 3 Sn at 2.07 and 2.14 (×2) Å. From it, that site's other neighbours are 1 Sn at 3.48 Å. One O lies 0.89 Å along the normal and 0.67 Å sideways from a site of O, with 3 Sn at 2.09 Å. From it, that site's other neighbours are 1 Sn at 3.42 Å. One O lies 0.97 Å along the normal and 0.42 Å sideways from a site of O, with 3 Sn at 2.07 and 2.12 (×2) Å. From it, that site's other neighbours are 1 Sn at 3.40 Å. One O lies 0.35 Å along the normal and 0.83 Å sideways from a site of O, with 3 Sn at 2.10 (×2) and 2.12 Å. One Sn lies 1.26 Å outwards and 0.50 Å sideways from a site of Sn, with 1 O at 2.20 Å, 1 Hf at 2.83 Å and 2 Sn at 3.07 and 3.18 Å. From it, that site's other neighbours are 2 O at 3.59 and 3.94 Å. One Hf lies 2.08 Å beyond the sheet's outer plane of atoms, in a hollow, with 4 Sn at 2.72, 2.83, 2.90 and 3.05 Å. Of the host's atoms, these have drawn apart: O–Sn from 2.22 to 2.77 Å, O–Sn from 2.22 to 3.30 Å, O–Sn from 2.22 to 3.31 Å and O–Sn from 2.22 to 3.64 Å. The sheet bends by 0.7 Å across the cell.", "Bader_charges_e": ["O -1.33", "O -1.35", "O -1.35", "O -1.35", "Sn +0.16", "Hf +0.56"], "one_electron_levels_in_the_gap_eV": {"HSE06": ["0.11: filled, 59% on Sn, 41% on O", "1.23: filled, 57% on Sn, 29% on Hf, 14% on O", "1.34: filled, 52% on Sn, 36% on Hf, 12% on O", "1.54: filled, 46% on Hf, 39% on Sn, 15% on O", "2.67: empty, 74% on Hf, 21% on Sn", "3.18: empty, 53% on Hf, 37% on Sn, 9% on O", "3.30: empty, 66% on Hf, 27% on Sn, 7% on O", "3.70: empty, 63% on Sn, 23% on O, 14% on Hf", "3.83: empty, 65% on Sn, 24% on O, 11% on Hf"], "r²SCAN+rVV10 with spin–orbit coupling": ["0.06 (×2): filled", "0.16 (×2): filled", "1.15 (×2): filled", "1.22: filled", "1.28: filled", "1.45: filled", "1.55: filled", "2.18: empty", "2.65: empty", "2.78: empty", "2.92: empty", "2.96: empty", "3.06: empty", "3.20 (×2): empty", "3.32 (×2): empty"]}, "charge_correction_eV": 2.8, "nearest_atoms": ["O -1.70 3.79 0.65", "O -2.13 -4.83 0.89", "O 2.17 3.58 -1.41", "O -0.48 -3.03 -0.47", "Sn 0.37 -0.23 1.97", "Hf 2.04 1.94 2.70", "Sn 3.23 3.18 0.36", "Sn 1.38 -2.39 -1.23", "O 1.54 -1.00 0.27", "Sn -1.98 -6.02 -0.82", "Sn -1.81 5.15 -0.99", "Sn 0.00 2.68 1.05", "Sn 1.55 1.74 -2.13", "Sn -0.21 -4.15 1.30", "Sn -4.10 -4.24 1.23", "Sn -2.16 -2.52 -1.62", "Sn -3.68 3.25 1.24", "Sn 1.92 5.68 -1.54", "O -3.49 1.68 -0.27", "O -3.73 -2.64 -0.16", "O -0.20 1.86 -0.90", "O -4.21 -6.10 0.02", "O 3.56 5.31 -0.06", "O 0.10 -6.04 0.24", "O 3.25 1.21 -0.94", "O -3.97 5.14 0.26", "Sn -2.04 1.35 -1.81", "O 0.16 5.65 -0.41", "O 2.15 -4.07 -0.16", "O -2.24 -0.55 -0.96"], "next_states_found": [{"higher_by_eV": {"HSE06": 0.08}, "net_spin_μB": 2, "structure": "One O lies 0.87 Å along the normal and 0.46 Å sideways from a site of O, with 3 Sn at 2.05 and 2.15 (×2) Å. From it, that site's other neighbours are 1 Sn at 3.48 Å. One O lies 0.90 Å along the normal and 0.68 Å sideways from a site of O, with 3 Sn at 2.09 Å. From it, that site's other neighbours are 1 Sn at 3.42 Å. One O lies 0.87 Å along the normal and 0.43 Å sideways from a site of O, with 3 Sn at 2.07, 2.10 and 2.13 Å. From it, that site's other neighbours are 1 Sn at 3.35 Å. One O lies 0.33 Å along the normal and 0.84 Å sideways from a site of O, with 3 Sn at 2.10 (×2) and 2.12 Å. One Sn lies 1.44 Å outwards and 0.37 Å sideways from a site of Sn, with 1 O at 2.20 Å, 1 Hf at 2.89 Å and 2 Sn at 3.21 and 3.31 Å. From it, that site's other neighbours are 2 O at 3.80 and 4.05 Å. One O lies 0.72 Å along the normal and 0.69 Å sideways from a site of O, with 3 Sn at 2.06, 2.09 and 2.20 Å. From it, that site's other neighbours are 1 Sn at 3.76 Å. One Hf lies 2.07 Å beyond the sheet's outer plane of atoms, in a hollow, with 4 Sn at 2.78, 2.89, 2.93 and 3.03 Å. Of the host's atoms, these have drawn apart: O–Sn from 2.22 to 2.75 Å, O–Sn from 2.22 to 3.13 Å and O–Sn from 2.22 to 3.38 Å. The sheet bends by 0.6 Å across the cell."}, {"higher_by_eV": {"HSE06": 0.97}, "net_spin_μB": 4, "structure": "One Hf lies 1.98 Å beyond the sheet's outer plane of atoms, in line with a site of Sn on the sheet's far side along the normal, with 4 Sn at 2.92, 2.97 and 3.08 (×2) Å. Of the host's atoms, these have drawn apart: O–Sn from 2.22 to 3.51 Å (×2). The sheet bends by 0.2 Å across the cell."}]}], "lowest_neutral_shapes_of_the_search": [{"method": "r²SCAN+rVV10, roughly, in the small cell", "above_the_lowest_eV": 0.0, "net_spin_μB": 0, "structure": "One O lies 1.07 Å along the normal and 0.73 Å sideways from a site of O, with 3 Sn at 2.00, 2.12 and 2.20 Å. From it, that site's other neighbours are 4 O at 2.55, 2.69, 2.89 and 2.97 Å and 1 Sn at 3.60 Å. One O lies 0.83 Å along the normal and 0.62 Å sideways from a site of O, with 3 Sn at 2.00, 2.11 and 2.14 Å. From it, that site's other neighbours are 3 O at 2.57, 2.65 and 2.87 Å and 1 Sn at 3.71 Å. One Sn lies 1.14 Å outwards and 0.75 Å sideways from a site of Sn, with 1 O at 2.26 Å, 1 Hf at 2.82 Å and 1 Sn at 3.29 Å. From it, that site's other neighbours are 2 O at 3.29 and 3.36 Å. One O lies 0.80 Å along the normal and 0.87 Å sideways from a site of O, with 3 Sn at 2.07 and 2.13 (×2) Å. From it, that site's other neighbours are 3 O at 2.90, 2.92 and 3.13 Å. One Hf lies 0.84 Å beyond the sheet's outer plane of atoms, with 1 O at 1.84 Å and 5 Sn at 2.82, 2.86, 2.89, 3.20 and 3.63 Å. Of the host's atoms, these have drawn apart: O–Sn from 2.21 to 2.93 Å, O–Sn from 2.21 to 3.00 Å, O–Sn from 2.21 to 3.04 Å and O–Sn from 2.21 to 3.34 Å. The sheet bends by 0.5 Å across the cell."}, {"method": "r²SCAN+rVV10, roughly, in the small cell", "above_the_lowest_eV": 1.23, "net_spin_μB": 0, "structure": "One O lies 0.91 Å along the normal and 0.68 Å sideways from a site of O, with 3 Sn at 1.99, 2.12 and 2.15 Å. From it, that site's other neighbours are 3 O at 2.52, 2.61 and 2.92 Å and 1 Sn at 3.65 Å. One O lies 0.80 Å along the normal and 0.57 Å sideways from a site of O, with 3 Sn at 2.06, 2.11 and 2.17 Å. From it, that site's other neighbours are 2 O at 2.56 and 2.91 Å and 1 Sn at 3.12 Å. One O lies 0.85 Å along the normal and 0.68 Å sideways from a site of O, with 3 Sn at 2.04 and 2.12 (×2) Å. From it, that site's other neighbours are 3 O at 2.51, 2.56 and 3.02 Å and 1 Sn at 3.20 Å. One Sn lies 1.20 Å outwards and 0.38 Å sideways from a site of Sn, with 1 O at 2.17 Å and 1 Hf at 2.87 Å. From it, that site's other neighbours are 2 O at 3.51 and 3.69 Å. One O lies 0.54 Å along the normal and 0.76 Å sideways from a site of O, with 3 Sn at 2.09 (×2) and 2.15 Å. From it, that site's other neighbours are 1 O at 3.21 Å. One O lies 0.90 Å along the normal and 0.89 Å sideways from a site of O, with 3 Sn at 2.06, 2.12 and 2.17 Å. From it, that site's other neighbours are 1 O at 2.88 Å and 1 Sn at 3.75 Å. One O lies 0.68 Å along the normal and 1.39 Å sideways from a site of O, with 1 Hf at 1.86 Å and 1 Sn at 2.15 Å. From it, that site's other neighbours are 3 Sn at 2.55, 2.58 and 3.76 Å and 2 O at 3.09 and 3.56 Å. One Hf lies 1.33 Å beyond the sheet's outer plane of atoms, in line with a site of Sn on the sheet's far side along the normal, with 1 O at 1.86 Å and 4 Sn at 2.87 (×2) and 2.94 (×2) Å. Of the host's atoms, these have drawn apart: O–Sn from 2.21 to 2.90 Å. The sheet bends by 0.3 Å across the cell."}, {"method": "r²SCAN+rVV10, roughly, in the small cell", "above_the_lowest_eV": 1.37, "net_spin_μB": 2, "structure": "One Sn lies 0.38 Å outwards and 0.85 Å sideways from a site of Sn, with 2 O at 2.18 and 2.35 Å, 1 Hf at 2.86 Å and 1 Sn at 3.07 Å. From it, that site's other neighbours are 1 O at 2.98 Å. One O lies 0.79 Å along the normal and 0.69 Å sideways from a site of O, with 3 Sn at 2.08, 2.11 and 2.16 Å. From it, that site's other neighbours are 4 O at 2.56, 2.59, 2.89 and 3.00 Å. One Hf lies 1.03 Å beyond the sheet's outer plane of atoms, with 1 O at 1.89 Å and 5 Sn at 2.86, 3.05, 3.14, 3.25 and 3.46 Å. Those two sites are 2.21 Å apart. The sheet bends by 0.4 Å across the cell."}, {"method": "r²SCAN+rVV10, roughly, in the small cell", "above_the_lowest_eV": 1.63, "net_spin_μB": 2, "structure": "One Hf lies 1.80 Å beyond the sheet's outer plane of atoms, in a hollow, with 4 Sn at 2.89, 3.00 and 3.05 (×2) Å. Of the host's atoms, these have drawn apart: O–Sn from 2.21 to 2.67 Å, O–Sn from 2.21 to 3.30 Å and O–Sn from 2.21 to 3.31 Å. The sheet bends by 0.2 Å across the cell."}], "the_same_neutral_atoms_as_another_defect": {"lower_by_eV": {"HSE06": 4.67, "r²SCAN+rVV10": 4.62}, "method": "HSE06", "net_spin_μB": 0, "structure": "One Sn lies 0.59 Å outwards and 0.75 Å sideways from a site of Sn, with 2 O at 2.15 and 2.24 Å, 1 Sn at 3.10 Å and 1 Hf at 3.33 Å. From it, that site's other neighbours are 2 O at 3.49 and 3.58 Å. One Sn lies 2.03 Å beyond the sheet's outer plane of atoms, with 2 Sn at 2.90 and 3.10 Å and 1 Hf at 3.00 Å. One Hf lies 0.58 Å inwards and 0.20 Å sideways from a site of Sn, with 4 O at 2.00, 2.04 (×2) and 2.08 Å and 7 Sn at 3.00, 3.31, 3.33, 3.36, 3.42 (×2) and 3.60 Å. Those two sites are 3.78 Å apart, in one plane of atoms. Of the host's atoms, these have drawn apart: O–Sn from 2.22 to 3.20 Å. The sheet bends by 0.3 Å across the cell."}, "run_times": ["r²SCAN+rVV10 single point in our DFT code (64 atoms): 26 s on 4 vCPUs (AMD EPYC).", "r²SCAN+rVV10 rough relaxations of the search, up to eight in turn, in our DFT code, 21 runs (65 atoms): 139 to 7,665 s each on 4 vCPUs (AMD EPYC 9755).", "relaxations with a learned potential, and not DFT (65 atoms): 10 s on one shared H100.", "r²SCAN+rVV10 single point in our DFT code, 7 runs (100 to 101 atoms): 32 to 272 s each on 16 vCPUs (AMD EPYC, AMD EPYC 9755).", "r²SCAN+rVV10 relaxation in our DFT code, 13 runs (101 atoms): 169 to 768 s each on 16 vCPUs (AMD EPYC 9755).", "HSE06 single point in our DFT code (100 atoms): 16 s on one H200.", "HSE06 relaxation in our DFT code, 22 runs (101 atoms): 16 to 40 s each on one H100.", "r²SCAN+rVV10 search for a lower electronic state in our DFT code, 7 runs (101 atoms): 289 to 2,067 s each on 16 vCPUs (AMD EPYC 9755).", "HSE06 search for a lower electronic state in our DFT code, 7 runs (101 atoms): 34 to 129 s each on one H100.", "screened hybrid single point in our DFT code (100 atoms): 31 s on one H200.", "screened hybrid single point with a search for a lower electronic state in our DFT code, 5 runs (101 atoms): 50 to 154 s each on one H100.", "rev-vdW-DF2 single point in our DFT code (100 atoms): 28 s on 16 vCPUs (AMD EPYC).", "rev-vdW-DF2 relaxation with a search for a lower electronic state in our DFT code, 5 runs (101 atoms): 271 to 1,008 s each on 16 vCPUs (AMD EPYC 9755, Intel Xeon 6975P-C).", "r²SCAN+rVV10 spin–orbit single point in our DFT code (100 atoms): 14 s on one H100.", "r²SCAN+rVV10 spin–orbit single point with a search for a lower electronic state in our DFT code, 5 runs (101 atoms): 19 to 46 s each on one H100."]}